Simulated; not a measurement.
{"formula": "Sr8NiPd2", "space_group": "C2/m", "property": "magnetic ground state among collinear orders", "method": {"name": "r²SCAN+rVV10", "program": "dft", "known_error": "On metals of V to Ni other than oxides and halides in our tests, it told rightly whether a magnet has a net moment or is an antiferromagnet in 82 of 96, made strong magnets' net moments 14% too large on average, and gave moments to 13 of 22 that have no magnetic order. Its competing phases and elements may have used any of our builds. Put on one zero, their energies agreed within 0.13 meV per atom in nine of ten, but about one magnetic run in fifty ended in another state."}, "notes": ["The polarisation is averaged over about 0.1 eV."], "caution": "Some of these results are doubtful; see the notes after them.", "values": {"magnetic_order": "ferromagnetic", "kind_of_order_is_decided_in_this_method": false, "net_moment_μB_per_formula_unit": 0.38, "magnetisation_T": 0.01, "spin_polarisation_at_fermi_level_percent": 2, "list_of_orders": [{"order": "parallel spins", "energy_meV_per_magnetic_atom": 0}, {"order": "no moments", "energy_meV_per_magnetic_atom": 9.5}]}, "structure": {"cell": {"a": 14.24, "b": 7.874, "c": 8.054, "beta": 89.67}, "sites": [["Sr", "4i", 0.1982, 0, 0.1159], ["Sr", "4i", 0.2881, 0, 0.6031], ["Sr", "8j", 0.0374, 0.2411, 0.7428], ["Ni", "2a", 0, 0, 0], ["Pd", "4i", 0.0959, 0, 0.4513]], "relaxed_in": "r²SCAN+rVV10", "starting_structure": "a calculated one from the Alexandria database"}, "ground_state": {"method": "r²SCAN+rVV10", "program": "dft", "energy_above_hull_meV_per_atom": 105}, "notes_on_the_results": {"notes": ["By their coarse meshes of k-points, the list's energies can be several meV off.", "The magnetic order is undecided, since no order with opposed spins was tried. The values are for parallel spins. The moment lies between the atoms. DFT often gives a metal weak moments that the real one lacks, so this one's may not be real.", "This is the lowest state found from two collinear starts. The list's distances and energies, per Ni or Pd atom, are from rougher runs with fewer k-points, on the structure relaxed from parallel spins. With the two compared states relaxed and with the full k-points, the best other state lies 7.2 meV per Ni or Pd atom higher. Most of the moment lies outside the spheres of the atoms that count as magnetic, so these energies aren't couplings between those atoms' spins."]}}